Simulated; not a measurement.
{"material": "amorphous La₂Si₂O₇ on SiGe", "family": "amorphous insulators on silicon, germanium and other cubic channels", "design": {"channel": "SiGe", "host": "Si", "guest": "La", "share": 0.5, "nitrogen": 0}, "what": "one periodic stack of amorphous La₂Si₂O₇ and SiGe(001), with two interfaces", "formula": "La22Ge44O93Si66", "method": "A stack is periodic, with two abrupt interfaces on SiGe(001), and has no native oxide, interlayer, hydrogen or fixed charge. The insulator has just enough extra anions to take the electrons of the faces' cut bonds. The channel is an unstrained, ordered cell of eight atoms, and not a random alloy. The insulator was melted and quenched between the faces by the learned potential PET-MAD, with every mass set to 25 u, under restraints that keep the channel whole, its back bonds free of anions, the anions apart and the film unpolarised. Then r²SCAN relaxed it for up to about eight steps at one k-point, with the channel's inner planes held, and lined up the two sides by the potentials at their atoms. The insulator's edges are medians over 6 cells of the glass alone, which PET-MAD quenched and r²SCAN relaxed. They are from PBE0 with 1/ε∞ of exact exchange, in one snapshot of PET-MAD's zero-point and 300 K vibrations. The channel's edges are HSE06's at r²SCAN's lattice, with the valence edge raised as spin–orbit coupling raises r²SCAN's. The code is our DFT code, but for the channel's lattice and spin–orbit shift and the glass's ε∞, which are VASP's.", "check_against_measurements": {"summary": "This method failed its check, against internal photoemission from one group on 12 channels and photoemission from seven groups on silicon. Between channels, a change in the insulator's conduction edge over the channel's valence edge was 0.68 eV off (root mean square), where 0.5 was allowed and predicting no change gives 0.70. A change of insulator was 0.69 eV off for electrons, against 0.64, and 0.87 for holes, against 0.92. Without silica, both were about twice as far off as predicting no change. Against internal photoemission, the conduction edges of insulators other than silica lay 0.5 eV too low on silicon, on average, and 0.5 eV too high on germanium. Barriers for holes were 0.7 eV too high on average, and Al₂O₃'s and HfO₂'s on silicon 0.9 to 2.3 eV too high. Nine of the alloy channels weren't compared, SiGe among them. The channel's gap, which the barrier for electrons subtracts, is unchecked, as are the density, the permittivity and the bonds.", "properties": {}}, "caveats": ["The potential feels no long-range field, and it sets where the ions near the interface end up, and so the interface's dipole. Melting eight pairs again in r²SCAN moved their mean barriers by up to 0.7 eV, and the standard errors leave that out.", "A stack has a gap if r²SCAN gives it over 0.3 eV at its one k-point. The others are averaged in, and the mean is unsound if they are the majority.", "By our own rule, a cell is partly crystallised if its cations' strongest Bragg peak is over half a perfect crystal's. Glassy ones have 0.15 to 0.4 of it, and some lie between.", "The hybrid's gaps of these glasses can miss those of real films by about 2 eV either way. Silica's is 9.9 eV against a measured 8.9 (Afanas'ev and Stesmans, 2000)."], "this_stack": {"electron_barrier_ev": 3.129, "hole_barrier_ev": 2.745, "r2scan_gap_at_one_k_point_ev": 1.095}, "mean_of_all_stacks": {"electron_barrier_ev": 2.935, "hole_barrier_ev": 2.938, "percent_with_a_gap": 80.0}, "partly_crystallised": false, "strongest_bragg_peak_of_the_cations": 0.162, "mean_atom_of_the_channel_faces": {"bonds_to_insulator_anions": 1.938, "bonds_to_insulator_cations": 0.0, "bonds_along_the_face": 0.0, "share_with_under_four_bonds": 0.062}, "largest_force_left_ev_angstrom": 0.408, "quench_ps": 13.8, "structure_from_learned_potential": {"lattice_angstrom": [[11.106, 0.0, 0.0], [0.0, 11.106, 0.0], [0.0, 0.0, 31.845]], "sites_fractional": [["Si", 0.07, 0.0274, 0.4452], ["Ge", 0.2501, 0.2446, 0.4178], ["Si", 0.988, 0.4596, 0.4455], ["Ge", 0.2784, 0.773, 0.4385], ["Si", 0.4862, 0.9782, 0.4307], ["Ge", 0.765, 0.2657, 0.4363], ["Si", 0.4609, 0.4355, 0.4405], ["Ge", 0.7358, 0.7166, 0.4357], ["Si", 0.1073, 0.3772, 0.3895], ["Ge", 0.3876, 0.112, 0.384], ["Si", 0.1322, 0.8803, 0.3944], ["Ge", 0.3827, 0.6102, 0.3984], ["Si", 0.6167, 0.3691, 0.3935], ["Ge", 0.8957, 0.1138, 0.401], ["Si", 0.6239, 0.8626, 0.3928], ["Ge", 0.8981, 0.6169, 0.3987], ["Si", 0.9958, 0.2429, 0.349], ["Ge", 0.2452, 0.9963, 0.3458], ["Si", 0.0061, 0.7517, 0.3516], ["Ge", 0.2444, 0.504, 0.3503], ["Si", 0.5068, 0.2496, 0.3466], ["Ge", 0.7521, 0.9992, 0.353], ["Si", 0.4997, 0.7398, 0.3503], ["Ge", 0.7479, 0.5037, 0.3521], ["Si", 0.1223, 0.125, 0.3052], ["Ge", 0.3778, 0.375, 0.3052], ["Si", 0.1223, 0.625, 0.3052], ["Ge", 0.3778, 0.875, 0.3052], ["Si", 0.6223, 0.125, 0.3052], ["Ge", 0.8778, 0.375, 0.3052], ["Si", 0.6223, 0.625, 0.3052], ["Ge", 0.8778, 0.875, 0.3052], ["Si", 0.0027, 0.0, 0.2616], ["Ge", 0.2472, 0.25, 0.2616], ["Si", 0.0027, 0.5, 0.2616], ["Ge", 0.2472, 0.75, 0.2616], ["Si", 0.5027, 0.0, 0.2616], ["Ge", 0.7472, 0.25, 0.2616], ["Si", 0.5027, 0.5, 0.2616], ["Ge", 0.7472, 0.75, 0.2616], ["Si", 0.1223, 0.375, 0.218], ["Ge", 0.3778, 0.125, 0.218], ["Si", 0.1223, 0.875, 0.218], ["Ge", 0.3778, 0.625, 0.218], ["Si", 0.6223, 0.375, 0.218], ["Ge", 0.8778, 0.125, 0.218], ["Si", 0.6223, 0.875, 0.218], ["Ge", 0.8778, 0.625, 0.218], ["Si", 0.0027, 0.25, 0.1744], ["Ge", 0.2472, 0.0, 0.1744], ["Si", 0.0027, 0.75, 0.1744], ["Ge", 0.2472, 0.5, 0.1744], ["Si", 0.5027, 0.25, 0.1744], ["Ge", 0.7472, 0.0, 0.1744], ["Si", 0.5027, 0.75, 0.1744], ["Ge", 0.7472, 0.5, 0.1744], ["Si", 0.1223, 0.125, 0.1308], ["Ge", 0.3778, 0.375, 0.1308], ["Si", 0.1223, 0.625, 0.1308], ["Ge", 0.3778, 0.875, 0.1308], ["Si", 0.6223, 0.125, 0.1308], ["Ge", 0.8778, 0.375, 0.1308], ["Si", 0.6223, 0.625, 0.1308], ["Ge", 0.8778, 0.875, 0.1308], ["Si", 0.9988, 0.0073, 0.0877], ["Ge", 0.2446, 0.2506, 0.0888], ["Si", 0.9983, 0.5074, 0.085], ["Ge", 0.2419, 0.7558, 0.0873], ["Si", 0.5004, 0.0036, 0.0861], ["Ge", 0.7432, 0.2559, 0.0851], ["Si", 0.5077, 0.4985, 0.0885], ["Ge", 0.7501, 0.7506, 0.0864], ["Si", 0.1243, 0.3786, 0.0462], ["Ge", 0.3714, 0.13, 0.0428], ["Si", 0.1115, 0.881, 0.0438], ["Ge", 0.3884, 0.6355, 0.0512], ["Si", 0.6196, 0.3812, 0.0392], ["Ge", 0.8849, 0.1417, 0.0437], ["Si", 0.624, 0.878, 0.0443], ["Ge", 0.891, 0.649, 0.0372], ["Si", 0.031, 0.2447, 0.9997], ["Ge", 0.2194, 0.0174, 0.9992], ["Si", 0.9801, 0.8089, 0.99], ["Ge", 0.2609, 0.5096, 0.0108], ["Si", 0.4561, 0.2873, 0.0006], ["Ge", 0.7627, 0.0014, 0.0051], ["Si", 0.5137, 0.7395, 0.0036], ["Ge", 0.7354, 0.5414, 0.9982], ["O", 0.009, 0.7319, 0.8133], ["O", 0.5551, 0.6005, 0.811], ["La", 0.0162, 0.9938, 0.8991], ["O", 0.3519, 0.1761, 0.6038], ["Si", 0.6296, 0.9473, 0.7877], ["La", 0.1232, 0.1519, 0.6656], ["O", 0.1647, 0.143, 0.454], ["O", 0.9158, 0.3907, 0.887], ["O", 0.6963, 0.2436, 0.4875], ["O", 0.1732, 0.6272, 0.575], ["La", 0.6889, 0.4599, 0.5319], ["Si", 0.6695, 0.5143, 0.7039], ["La", 0.1494, 0.8523, 0.5433], ["O", 0.5995, 0.4883, 0.6599], ["O", 0.3757, 0.4076, 0.9875], ["Si", 0.7201, 0.1756, 0.9271], ["O", 0.233, 0.758, 0.7858], ["Si", 0.8348, 0.5092, 0.8972], ["Si", 0.3518, 0.0304, 0.605], ["La", 0.7746, 0.2977, 0.6367], ["O", 0.2614, 0.406, 0.8324], ["Si", 0.6652, 0.6235, 0.8409], ["O", 0.4239, 0.8447, 0.8837], ["La", 0.4446, 0.3647, 0.6161], ["La", 0.351, 0.9359, 0.8191], ["La", 0.1449, 0.2188, 0.8087], ["O", 0.1435, 0.4361, 0.9052], ["Si", 0.6195, 0.9928, 0.6429], ["O", 0.0912, 0.198, 0.5645], ["O", 0.239, 0.7319, 0.4903], ["O", 0.9418, 0.3068, 0.7894], ["O", 0.9644, 0.4379, 0.6344], ["O", 0.1812, 0.6207, 0.856], ["La", 0.463, 0.4277, 0.7995], ["O", 0.6472, 0.8285, 0.7592], ["O", 0.3863, 0.8923, 0.4527], ["O", 0.1956, 0.0303, 0.7892], ["O", 0.5071, 0.4738, 0.486], ["La", 0.5507, 0.6805, 0.6301], ["O", 0.0222, 0.1508, 0.736], ["O", 0.5082, 0.0099, 0.7684], ["O", 0.0518, 0.8026, 0.9466], ["O", 0.4829, 0.9767, 0.6232], ["Si", 0.7033, 0.8031, 0.714], ["O", 0.7798, 0.691, 0.8201], ["O", 0.2909, 0.1395, 0.7131], ["Si", 0.952, 0.1725, 0.5759], ["Si", 0.5712, 0.8359, 0.881], ["La", 0.2955, 0.8939, 0.7036], ["O", 0.8707, 0.9049, 0.979], ["O", 0.535, 0.5577, 0.5708], ["O", 0.5799, 0.2302, 0.8105], ["O", 0.1992, 0.6046, 0.9742], ["Si", 0.9563, 0.4787, 0.6829], ["La", 0.3633, 0.5789, 0.53], ["O", 0.0313, 0.5974, 0.6944], ["Si", 0.1521, 0.738, 0.8271], ["O", 0.1117, 0.1316, 0.9832], ["Si", 0.6006, 0.1394, 0.5039], ["O", 0.7746, 0.7137, 0.619], ["O", 0.3202, 0.3655, 0.7475], ["O", 0.6809, 0.093, 0.968], ["La", 0.0459, 0.4526, 0.5627], ["O", 0.7859, 0.8312, 0.5451], ["O", 0.3063, 0.992, 0.5581], ["O", 0.1903, 0.7357, 0.6509], ["O", 0.7168, 0.499, 0.8648], ["O", 0.2466, 0.3385, 0.6705], ["Si", 0.2621, 0.6685, 0.6135], ["O", 0.3481, 0.34, 0.4506], ["O", 0.2848, 0.3995, 0.5543], ["O", 0.0903, 0.9218, 0.7034], ["O", 0.3836, 0.7101, 0.7024], ["O", 0.4293, 0.8082, 0.9709], ["O", 0.6274, 0.877, 0.6763], ["O", 0.7194, 0.9714, 0.6067], ["O", 0.8891, 0.8647, 0.8659], ["O", 0.5587, 0.0676, 0.4613], ["La", 0.9916, 0.9527, 0.7681], ["O", 0.5957, 0.8971, 0.8343], ["O", 0.359, 0.5398, 0.8974], ["Si", 0.5196, 0.2027, 0.8567], ["O", 0.9978, 0.3184, 0.9574], ["O", 0.6384, 0.335, 0.5888], ["O", 0.9387, 0.154, 0.627], ["O", 0.6177, 0.4362, 0.7421], ["O", 0.8633, 0.385, 0.4554], ["O", 0.6184, 0.6974, 0.8821], ["O", 0.8055, 0.2454, 0.7204], ["La", 0.2536, 0.5616, 0.7041], ["O", 0.17, 0.8502, 0.8602], ["Si", 0.8969, 0.7327, 0.8478], ["O", 0.7034, 0.3158, 0.9333], ["Si", 0.0399, 0.3347, 0.9085], ["O", 0.847, 0.1301, 0.9079], ["O", 0.6253, 0.9104, 0.9185], ["O", 0.6714, 0.0368, 0.53], ["Si", 0.8481, 0.7238, 0.575], ["O", 0.081, 0.217, 0.8834], ["O", 0.479, 0.2334, 0.9546], ["La", 0.9814, 0.7845, 0.6609], ["O", 0.782, 0.5317, 0.9438], ["O", 0.2515, 0.9711, 0.9469], ["O", 0.6018, 0.6336, 0.9831], ["O", 0.486, 0.3388, 0.8699], ["O", 0.8427, 0.8385, 0.7138], ["O", 0.6825, 0.6435, 0.4777], ["O", 0.4901, 0.2008, 0.5262], ["Si", 0.77, 0.9713, 0.5589], ["La", 0.4642, 0.0193, 0.9383], ["La", 0.2837, 0.2046, 0.5295], ["Si", 0.2412, 0.4923, 0.8724], ["O", 0.2492, 0.9878, 0.6384], ["O", 0.6271, 0.1435, 0.8863], ["O", 0.7435, 0.0378, 0.7846], ["O", 0.8124, 0.4842, 0.6939], ["O", 0.8952, 0.0478, 0.5558], ["O", 0.3339, 0.5542, 0.6344], ["O", 0.9783, 0.0775, 0.8268], ["O", 0.861, 0.5916, 0.5531], ["O", 0.0597, 0.4839, 0.4877], ["O", 0.9805, 0.785, 0.5857], ["La", 0.609, 0.1915, 0.7347], ["O", 0.0579, 0.9555, 0.488], ["O", 0.8789, 0.2963, 0.565], ["O", 0.364, 0.7454, 0.5888], ["O", 0.9122, 0.6264, 0.883], ["O", 0.6683, 0.6632, 0.7048], ["O", 0.6476, 0.1176, 0.6651], ["O", 0.4093, 0.1094, 0.8606], ["La", 0.8163, 0.1929, 0.8354], ["Si", 0.9359, 0.2689, 0.7404], ["La", 0.5371, 0.4494, 0.9264], ["O", 0.0098, 0.3683, 0.7117], ["Si", 0.3334, 0.2775, 0.7062], ["La", 0.2577, 0.7438, 0.9267], ["O", 0.4701, 0.2819, 0.6888]]}, "structure_after_r2scan": {"lattice_angstrom": [[11.106, 0.0, 0.0], [0.0, 11.106, 0.0], [0.0, 0.0, 31.845]], "sites_fractional": [["Si", 0.0702, 0.027, 0.4443], ["Ge", 0.249, 0.245, 0.4169], ["Si", 0.986, 0.4593, 0.4431], ["Ge", 0.2839, 0.7747, 0.4365], ["Si", 0.4926, 0.9712, 0.427], ["Ge", 0.7655, 0.2648, 0.434], ["Si", 0.462, 0.4352, 0.4375], ["Ge", 0.7323, 0.7157, 0.4334], ["Si", 0.1061, 0.3737, 0.3883], ["Ge", 0.3889, 0.1135, 0.3849], ["Si", 0.1353, 0.88, 0.3944], ["Ge", 0.383, 0.6108, 0.3974], ["Si", 0.6175, 0.3668, 0.3919], ["Ge", 0.8954, 0.1123, 0.4012], ["Si", 0.6244, 0.8559, 0.3883], ["Ge", 0.898, 0.6186, 0.3982], ["Si", 0.9937, 0.2407, 0.3482], ["Ge", 0.2465, 0.9972, 0.3457], ["Si", 0.0065, 0.7526, 0.3511], ["Ge", 0.2437, 0.5026, 0.3498], ["Si", 0.5059, 0.2488, 0.3456], ["Ge", 0.7524, 0.9988, 0.3518], ["Si", 0.4966, 0.7367, 0.348], ["Ge", 0.7485, 0.5041, 0.3516], ["Si", 0.1223, 0.125, 0.3052], ["Ge", 0.3778, 0.375, 0.3052], ["Si", 0.1223, 0.625, 0.3052], ["Ge", 0.3778, 0.875, 0.3052], ["Si", 0.6223, 0.125, 0.3052], ["Ge", 0.8778, 0.375, 0.3052], ["Si", 0.6223, 0.625, 0.3052], ["Ge", 0.8778, 0.875, 0.3052], ["Si", 0.0027, 0.0, 0.2616], ["Ge", 0.2472, 0.25, 0.2616], ["Si", 0.0027, 0.5, 0.2616], ["Ge", 0.2472, 0.75, 0.2616], ["Si", 0.5027, 0.0, 0.2616], ["Ge", 0.7472, 0.25, 0.2616], ["Si", 0.5027, 0.5, 0.2616], ["Ge", 0.7472, 0.75, 0.2616], ["Si", 0.1223, 0.375, 0.218], ["Ge", 0.3778, 0.125, 0.218], ["Si", 0.1223, 0.875, 0.218], ["Ge", 0.3778, 0.625, 0.218], ["Si", 0.6223, 0.375, 0.218], ["Ge", 0.8778, 0.125, 0.218], ["Si", 0.6223, 0.875, 0.218], ["Ge", 0.8778, 0.625, 0.218], ["Si", 0.0027, 0.25, 0.1744], ["Ge", 0.2472, 0.0, 0.1744], ["Si", 0.0027, 0.75, 0.1744], ["Ge", 0.2472, 0.5, 0.1744], ["Si", 0.5027, 0.25, 0.1744], ["Ge", 0.7472, 0.0, 0.1744], ["Si", 0.5027, 0.75, 0.1744], ["Ge", 0.7472, 0.5, 0.1744], ["Si", 0.1223, 0.125, 0.1308], ["Ge", 0.3778, 0.375, 0.1308], ["Si", 0.1223, 0.625, 0.1308], ["Ge", 0.3778, 0.875, 0.1308], ["Si", 0.6223, 0.125, 0.1308], ["Ge", 0.8778, 0.375, 0.1308], ["Si", 0.6223, 0.625, 0.1308], ["Ge", 0.8778, 0.875, 0.1308], ["Si", 0.999, 0.0057, 0.0877], ["Ge", 0.2451, 0.2481, 0.0884], ["Si", 0.9984, 0.5056, 0.0848], ["Ge", 0.2432, 0.7534, 0.0878], ["Si", 0.5018, 0.0006, 0.0862], ["Ge", 0.7441, 0.2541, 0.0856], ["Si", 0.5074, 0.4978, 0.0884], ["Ge", 0.7511, 0.7488, 0.0861], ["Si", 0.1214, 0.3737, 0.0454], ["Ge", 0.3707, 0.1223, 0.0428], ["Si", 0.111, 0.8756, 0.0442], ["Ge", 0.3854, 0.6311, 0.0503], ["Si", 0.6173, 0.3747, 0.0393], ["Ge", 0.8808, 0.1357, 0.043], ["Si", 0.6218, 0.872, 0.0437], ["Ge", 0.8872, 0.642, 0.0359], ["Si", 0.0286, 0.2352, 0.9998], ["Ge", 0.2194, 0.0089, 0.9997], ["Si", 0.9784, 0.8038, 0.9909], ["Ge", 0.2619, 0.499, 0.0102], ["Si", 0.4566, 0.2767, 0.0011], ["Ge", 0.7589, 0.9948, 0.0039], ["Si", 0.5125, 0.7327, 0.0023], ["Ge", 0.73, 0.5318, 0.9982], ["O", 0.0048, 0.7057, 0.8121], ["O", 0.5482, 0.5889, 0.8119], ["La", 0.0079, 0.975, 0.8962], ["O", 0.358, 0.1846, 0.5982], ["Si", 0.6206, 0.9382, 0.7835], ["La", 0.1052, 0.2024, 0.6561], ["O", 0.1641, 0.1436, 0.4532], ["O", 0.9137, 0.3775, 0.8859], ["O", 0.6936, 0.2381, 0.4844], ["O", 0.1797, 0.6145, 0.5752], ["La", 0.688, 0.4472, 0.5283], ["Si", 0.6669, 0.5088, 0.6997], ["La", 0.1506, 0.843, 0.5415], ["O", 0.6046, 0.4759, 0.6548], ["O", 0.3776, 0.3978, 0.988], ["Si", 0.7127, 0.1599, 0.9232], ["O", 0.2381, 0.7011, 0.7913], ["Si", 0.8279, 0.492, 0.8974], ["Si", 0.3386, 0.0427, 0.6068], ["La", 0.7552, 0.2974, 0.6333], ["O", 0.2485, 0.3873, 0.8304], ["Si", 0.662, 0.608, 0.8403], ["O", 0.4213, 0.8255, 0.8808], ["La", 0.4336, 0.3756, 0.6158], ["La", 0.3505, 0.8921, 0.8141], ["La", 0.1439, 0.1901, 0.8029], ["O", 0.1484, 0.401, 0.9074], ["Si", 0.6056, 0.9915, 0.6401], ["O", 0.0769, 0.212, 0.5651], ["O", 0.2401, 0.7295, 0.4874], ["O", 0.9433, 0.2778, 0.785], ["O", 0.9704, 0.418, 0.633], ["O", 0.1568, 0.5937, 0.8625], ["La", 0.4503, 0.4241, 0.7977], ["O", 0.6435, 0.8202, 0.7552], ["O", 0.3922, 0.8922, 0.4518], ["O", 0.2013, 0.9992, 0.7824], ["O", 0.5093, 0.4686, 0.4833], ["La", 0.5586, 0.6803, 0.6209], ["O", 0.0019, 0.1224, 0.7259], ["O", 0.4994, 0.0017, 0.7647], ["O", 0.0499, 0.7922, 0.9475], ["O", 0.4652, 0.9781, 0.6238], ["Si", 0.693, 0.7971, 0.7088], ["O", 0.7767, 0.6679, 0.8171], ["O", 0.2512, 0.1964, 0.7261], ["Si", 0.9353, 0.1791, 0.5725], ["Si", 0.569, 0.8246, 0.8778], ["La", 0.2808, 0.9544, 0.7112], ["O", 0.8715, 0.9013, 0.9787], ["O", 0.5352, 0.5531, 0.5664], ["O", 0.5708, 0.2226, 0.8067], ["O", 0.2026, 0.5876, 0.9713], ["Si", 0.9559, 0.467, 0.6806], ["La", 0.3611, 0.5747, 0.5254], ["O", 0.0282, 0.5879, 0.6907], ["Si", 0.1446, 0.7044, 0.8293], ["O", 0.1142, 0.1249, 0.9851], ["Si", 0.5977, 0.129, 0.4963], ["O", 0.7747, 0.7079, 0.6142], ["O", 0.321, 0.429, 0.7387], ["O", 0.6769, 0.0817, 0.9654], ["La", 0.0419, 0.4543, 0.5595], ["O", 0.7815, 0.8315, 0.5418], ["O", 0.2828, 0.9938, 0.5628], ["O", 0.1916, 0.7507, 0.6433], ["O", 0.7091, 0.4832, 0.865], ["O", 0.2411, 0.3566, 0.6641], ["Si", 0.2699, 0.6715, 0.6113], ["O", 0.3426, 0.3487, 0.4475], ["O", 0.2841, 0.3971, 0.5523], ["O", 0.0925, 0.8604, 0.713], ["O", 0.3646, 0.7761, 0.716], ["O", 0.4294, 0.7993, 0.9687], ["O", 0.6188, 0.8746, 0.6724], ["O", 0.7021, 0.9643, 0.6031], ["O", 0.8833, 0.846, 0.8615], ["O", 0.5902, 0.0486, 0.4532], ["La", 0.9687, 0.9256, 0.7649], ["O", 0.5881, 0.8823, 0.8299], ["O", 0.3541, 0.5218, 0.8937], ["Si", 0.5096, 0.1862, 0.8519], ["O", 0.9874, 0.2974, 0.9562], ["O", 0.6205, 0.325, 0.584], ["O", 0.9192, 0.1578, 0.6232], ["O", 0.6135, 0.4344, 0.7385], ["O", 0.8607, 0.3854, 0.4539], ["O", 0.6229, 0.6893, 0.8806], ["O", 0.7927, 0.2405, 0.7178], ["La", 0.245, 0.626, 0.7124], ["O", 0.1667, 0.8255, 0.8581], ["Si", 0.8908, 0.7112, 0.8458], ["O", 0.6996, 0.3009, 0.9287], ["Si", 0.0334, 0.3121, 0.9074], ["O", 0.8383, 0.1112, 0.9038], ["O", 0.6191, 0.9043, 0.9145], ["O", 0.6571, 0.0362, 0.529], ["Si", 0.8463, 0.7215, 0.5699], ["O", 0.0665, 0.1939, 0.8811], ["O", 0.4773, 0.2219, 0.955], ["La", 0.982, 0.7752, 0.6574], ["O", 0.7779, 0.5151, 0.9444], ["O", 0.2491, 0.9609, 0.9476], ["O", 0.5991, 0.6246, 0.9828], ["O", 0.4707, 0.3188, 0.8675], ["O", 0.8335, 0.8294, 0.708], ["O", 0.6759, 0.6416, 0.4746], ["O", 0.4702, 0.1788, 0.5088], ["Si", 0.7593, 0.9708, 0.556], ["La", 0.4559, 0.0116, 0.9334], ["La", 0.2759, 0.203, 0.5279], ["Si", 0.2325, 0.4679, 0.8724], ["O", 0.236, 0.0322, 0.6435], ["O", 0.6175, 0.1303, 0.8826], ["O", 0.7356, 0.0277, 0.7823], ["O", 0.8116, 0.4811, 0.6902], ["O", 0.8812, 0.0531, 0.5525], ["O", 0.3536, 0.58, 0.6391], ["O", 0.9787, 0.0542, 0.8227], ["O", 0.8582, 0.5892, 0.548], ["O", 0.0603, 0.4798, 0.4852], ["O", 0.9793, 0.7788, 0.5808], ["La", 0.598, 0.1898, 0.7321], ["O", 0.0587, 0.9588, 0.488], ["O", 0.8628, 0.3025, 0.5605], ["O", 0.3653, 0.7427, 0.581], ["O", 0.9013, 0.6119, 0.8832], ["O", 0.6555, 0.6579, 0.6985], ["O", 0.6346, 0.1171, 0.6616], ["O", 0.4032, 0.087, 0.8542], ["La", 0.8157, 0.1767, 0.8324], ["Si", 0.9272, 0.2454, 0.7356], ["La", 0.5295, 0.4295, 0.9232], ["O", 0.002, 0.3513, 0.7092], ["Si", 0.3155, 0.3152, 0.7062], ["La", 0.2552, 0.7307, 0.9258], ["O", 0.4494, 0.2785, 0.6902]]}, "definitions": "The barrier for holes is the channel's valence edge less the insulator's, and that for electrons is the insulator's conduction edge less the channel's. By our own rule, the glass's valence edge passes over one filled level for every 20 anions, which in oxides usually puts it 0.2 to 0.7 eV under the highest, and with nitrogen can put it further. Its conduction edge passes over up to as many empty levels that are spread over fewer than ten atoms.", "run_times": ["r²SCAN and HSE06 on the channel's crystal in our DFT code (8 atoms): 40 s on 16 vCPUs (AMD EPYC).", "melt, quench and vibrations of the glass with PET-MAD, 6 runs (99 atoms): 2,179 to 2,580 s each on 4 vCPUs (AMD EPYC).", "r²SCAN relaxation of the glass in our DFT code, 6 runs (99 atoms): 121 to 336 s each on 16 vCPUs (AMD EPYC, Intel Xeon).", "levels of the glass in our DFT code, once with HSE06 and twice with dielectric-dependent PBE0, 6 runs (99 atoms): 197 to 767 s each on 16 vCPUs (AMD EPYC, Intel Xeon).", "melt and quench of the insulator on the channel with PET-MAD, 10 runs (225 atoms): 513 to 2,473 s each on 16 vCPUs (AMD EPYC, Intel Xeon).", "r²SCAN relaxation of the stack in our DFT code, 10 runs (225 atoms): 178 to 400 s each on 16 vCPUs (AMD EPYC, Intel Xeon)."]}